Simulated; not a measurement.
{"formula": "Cu3Sn", "space_group": "Cmcm", "property": "orbital make-up of the electronic states", "method": {"name": "r²SCAN, with Löwdin's projections of the states", "program": "our DFT code", "known_error": "In our tests on 61 crystals, our DFT code and VASP agreed within 0.05 eV on a centre and 1 point on a share nine times in ten, but another choice of orbitals often changes a share by 10 to 60% of itself, and typically moves a centre by 0.1 eV, or by 0.3 for an early metal's d and 0.7 for a metal's p."}, "notes": ["Our DFT code projects the states on free atoms' orbitals, made orthogonal by Löwdin's method, and our own script averages over energy, so counts and shares are approximate.", "A shell's centre is the mean energy of the middle 80% of its filled states, over all its element's atoms, and its marks are the means around their 10% and 90% points. Its count includes its share of the bonds, so a formally empty shell has one too.", "Energies are from the Fermi level, and states are counted down to −12 eV, or −17 for Sn 5s and Sn 5p. A shell may have gaps between its marks, so its centre is a mean and needn't be a level. Weight in a distant band can pull a mark far out, and the centre too.", "Densities of states are of both spins, and are converged to about 5%, except beside narrow peaks and in dips. Those at the Fermi level are averaged over about 0.1 eV, so beside a steep edge they take in its tail.", "The rest of the states lies in shells that aren't named, such as most elements' outer s, or in no orbital, as between the atoms. Most metals' empty p shells aren't projected on, so their neighbours' counts and shares take in part of that weight.", "These states are calculated without spin–orbit coupling, which would split Sn 5p.", "The remaining notes are on the crystal's structure and ground state.", "r²SCAN puts grey tin, the reference for Sn, about 0.1 eV per atom too far below white tin, the metal (against the real difference in Mehl et al., arXiv:2010.07168). So a metal's formation energy can be about 0.1 eV too high for each Sn atom, as our fit to measured intermetallics also finds, with a wide scatter. That changes its energy above the hull only where elemental Sn is a competing phase."], "values": {"filled_shells": {"Cu 3d": {"electrons_per_atom": 9.8, "centre_eV": -3.34, "lower_mark_eV": -4.6, "upper_mark_eV": -2.3}, "Sn 5s": {"electrons_per_atom": 1.5, "centre_eV": -8.08, "lower_mark_eV": -10.6, "upper_mark_eV": -1.8}, "Sn 5p": {"electrons_per_atom": 3.4, "centre_eV": -4.0, "lower_mark_eV": -7.1, "upper_mark_eV": -0.7}}, "states_at_the_fermi_level_per_eV_per_atom": 0.26, "mean_states_per_eV_per_atom_in_ranges_from_the_fermi_level": {"−1.5 to 0 eV": 0.35, "−0.3 to 0 eV": 0.27, "0 to 0.3 eV": 0.23, "0 to 1.5 eV": 0.2}, "shares_at_the_fermi_level_percent": {"Sn 5p": 42, "Cu 3d": 25, "Sn 5s": 6, "the rest": 26}, "states_at_the_fermi_level_per_eV_per_atom_of_its_element": {"Cu 3d": 0.087, "Sn 5s": 0.063, "Sn 5p": 0.43}}, "structure": {"cell": {"a": 5.496, "b": 47.866, "c": 4.269}, "sites": [["Cu", "4c", 0, 0.0301, 0.25], ["Cu", "4c", 0, 0.1291, 0.25], ["Cu", "4c", 0, 0.2295, 0.25], ["Cu", "4c", 0, 0.3298, 0.25], ["Cu", "4c", 0, 0.4306, 0.25], ["Cu", "8g", 0.2366, 0.9843, 0.25], ["Cu", "8g", 0.2429, 0.5843, 0.25], ["Cu", "8g", 0.2451, 0.6845, 0.25], ["Cu", "8g", 0.2464, 0.7846, 0.25], ["Cu", "8g", 0.2486, 0.8845, 0.25], ["Sn", "4c", 0, 0.534, 0.25], ["Sn", "4c", 0, 0.6345, 0.25], ["Sn", "4c", 0, 0.7346, 0.25], ["Sn", "4c", 0, 0.8344, 0.25], ["Sn", "4c", 0, 0.9335, 0.25]], "relaxed_in": "r²SCAN", "starting_structure": "a measured one from the Crystallography Open Database"}, "ground_state": {"method": "r²SCAN", "program": "our DFT code", "energy_above_hull_meV_per_atom": 31, "magnetic_order": "none"}, "notes_on_the_results": {"notes": ["Within 1.5 eV of the Fermi level the density of states, per eV and atom and averaged over about 0.1 eV, is highest (0.45) at the lower end of that range. Within 1.5 eV of the Fermi level it is lowest (0.15) at +0.85 eV."]}, "run_times": {"this_property": ["Our DFT code, r²SCAN single point with density of states (40 atoms, 392 k-points, 2,160-point k-mesh for the density of states): 16 min on 16 vCPUs (AMD EPYC)."]}}